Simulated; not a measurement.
{"formula": "C12H10CdN6O3", "space_group": "P-1", "property": "orbital make-up of the electronic states", "method": {"name": "r²SCAN+rVV10, with Löwdin's projections of the states", "program": "our DFT code", "known_error": "In our tests on 61 crystals, our DFT code and VASP agreed within 0.05 eV on a centre and 1 point on a share nine times in ten, but another choice of orbitals often changes a share by 10 to 60% of itself, and typically moves a centre by 0.1 eV, or by 0.3 for an early metal's d and 0.7 for a metal's p."}, "notes": ["Our DFT code projects the states on free atoms' orbitals, made orthogonal by Löwdin's method, and our own script averages over energy, so counts and shares are approximate.", "A shell's centre is the mean energy of the middle 80% of its filled states, over all its element's atoms, and its marks are the means around their 10% and 90% points. Its count includes its share of the bonds, so a formally empty shell has one too.", "What a shell has below the lowest energy that is counted, as in the 2s bands of N, O and F, is left out, so its count can be short.", "In our tests against measurement (in arXiv:1505.05245 and arXiv:2007.11150), r²SCAN put the d states of Zn and Cd 1.6 to 3.2 eV too high.", "Energies are from the valence-band top, and states are counted down to −12 eV, or −17 for Cd 4d. A shell may have gaps between its marks, so its centre is a mean and needn't be a level. Weight in a distant band can pull a mark far out, and the centre too.", "The shares of the highest filled and the lowest empty state are means over any states that are degenerate with them. Those within 0.3 eV can differ, since a flatter band nearby can outweigh that state.", "The rest of the states lies in shells that aren't named, such as most elements' outer s, or in no orbital, as between the atoms. Most metals' empty p shells aren't projected on, so their neighbours' counts and shares take in part of that weight.", "The remaining notes are on the crystal's structure and ground state.", "In a crystal of molecules, the gap in r²SCAN+rVV10 was typically 35 to 45% narrower than by G₀W₀ in our tests."], "structure": {"cell": {"a": 7.442, "b": 9.552, "c": 9.605, "alpha": 76.76, "beta": 90.02, "gamma": 74.07}, "sites": [["Cd", "2i", 0.0953, 0.267, 0.1304], ["C", "2i", 0.0361, 0.2064, 0.6096], ["C", "2i", 0.0748, 0.1931, 0.4703], ["C", "2i", 0.1002, 0.6691, 0.3712], ["C", "2i", 0.1482, 0.5815, 0.6253], ["C", "2i", 0.1966, 0.5622, 0.49], ["C", "2i", 0.2153, 0.0606, 0.4426], ["C", "2i", 0.2547, 0.8268, 0.9502], ["C", "2i", 0.2908, 0.6673, 0.0303], ["C", "2i", 0.2951, 0.9337, 0.552], ["C", "2i", 0.3858, 0.9495, 0.2756], ["C", "2i", 0.4254, 0.8127, 0.5195], ["C", "2i", 0.471, 0.82, 0.3784], ["O", "2i", 0.1001, 0.8865, 0.8784], ["O", "2i", 0.259, 0.1945, 0.9409], ["O", "2i", 0.3785, 0.8914, 0.9597], ["N", "2i", 0.0146, 0.7, 0.6443], ["N", "2i", 0.1728, 0.5881, 0.0146], ["N", "2i", 0.2426, 0.4556, 0.1049], ["N", "2i", 0.2626, 0.0667, 0.3071], ["N", "2i", 0.3975, 0.4543, 0.1731], ["N", "2i", 0.4309, 0.5866, 0.1279], ["H", "2i", 0.1088, 0.1211, 0.702], ["H", "2i", 0.1303, 0.6568, 0.2639], ["H", "2i", 0.2184, 0.5005, 0.722], ["H", "2i", 0.2547, 0.928, 0.661], ["H", "2i", 0.2754, 0.0892, 0.9386], ["H", "2i", 0.3061, 0.4654, 0.4774], ["H", "2i", 0.3886, 0.1941, 0.9624], ["H", "2i", 0.4168, 0.9606, 0.1645], ["H", "2i", 0.4311, 0.2712, 0.6549], ["H", "2i", 0.4879, 0.7149, 0.6055]], "relaxed_in": "r²SCAN+rVV10", "starting_structure": "a measured one from the Crystallography Open Database"}, "values": {"filled_shells": {"Cd 4d": {"electrons_per_atom": 10.0, "centre_eV": -5.9, "lower_mark_eV": -6.7, "upper_mark_eV": -4.1}, "C 2p": {"electrons_per_atom": 2.7, "centre_eV": -4.75, "lower_mark_eV": -9.9, "upper_mark_eV": -0.9}, "O 2p": {"electrons_per_atom": 4.8, "centre_eV": -2.93, "lower_mark_eV": -6.9, "upper_mark_eV": -0.3}, "N 2p": {"electrons_per_atom": 3.5, "centre_eV": -3.76, "lower_mark_eV": -9.7, "upper_mark_eV": -0.7}, "H 1s": {"electrons_per_atom": 0.6, "centre_eV": -5.65, "lower_mark_eV": -9.6, "upper_mark_eV": -2.9}}, "shares_within_0.3_eV_of_the_valence_band_top_percent": {"O 2p": 38, "C 2p": 35, "N 2p": 18, "Cd 4d": 4, "H 1s": 1, "the rest": 4}, "shares_within_0.3_eV_of_the_conduction_band_bottom_percent": {"C 2p": 72, "N 2p": 24, "the rest": 4}, "shares_of_the_highest_filled_state_percent": {"C 2p": 53, "O 2p": 27, "N 2p": 14, "Cd 4d": 3, "the rest": 3}, "shares_of_the_lowest_empty_state_percent": {"C 2p": 67, "N 2p": 28, "the rest": 4}}, "ground_state": {"method": "r²SCAN+rVV10", "program": "our DFT code", "energy_above_hull_meV_per_atom": 211, "magnetic_order": "none"}, "run_times": {"this_property": ["Our DFT code, r²SCAN+rVV10 single point with density of states (64 atoms, 36 k-points, 336-point k-mesh for the density of states): 5.5 min on 16 vCPUs (Intel Xeon)."]}}